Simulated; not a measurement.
{"film": "hydrogenated amorphous silicon carbide (SiC:H) with 42% H", "guest": "Na", "method": "Plane-wave PAW DFT in our DFT code, at Γ, in fixed periodic cells with one added atom of the guest. Many starts were proposed by a learned potential, and r²SCAN found every structure here, with a cutoff of 330 eV, coarse grids and a held total spin. Energies are single points at those structures, with a free spin and the program's search for lower electronic states, in r²SCAN, r²SCAN+rVV10 and PBEsol at 570 eV, and in HSE06 and DD-PBE0 at 510 eV. (The cutoffs are smooth, and the program's warnings quote their upper ends, 10% higher.) Another method may prefer another site, spin or path than r²SCAN's. DD-PBE0 is PBE0 with 1/ε∞ of exact exchange, here 0.24. A full shell with a wide gap was tested for a magnetic state only in r²SCAN. There is no spin–orbit coupling, and no thermal or zero-point term. A cell's highest filled and lowest empty Kohn–Sham levels are given where they lie at the guest, shifted for its images, which can put them outside the gap.", "cells": "The film is modelled by 5 periodic cells, with no surface, which were chosen from 12 for a low energy and a wide gap. Each was built from chosen groups, with no dangling bond, by Wooten, Winer and Weaire's bond switching on our own rough springs, at a chosen 1.95 g/cm³, so its chemistry is assumed, and a deposited film has more defects. The learned potential PET-MAD-S 1.6 then relaxed each, with or without a brief anneal, and kept whichever of 70 or more local disturbances lowered it, and r²SCAN+rVV10 relaxed it to zero stress. This record uses 3 of them.", "check_against_measurements": "We found no measured energy of solution or charge level to check these against. Ten ions' bonds in silica, two silicate glasses and As₂Se₃ were a mean of 3.7% from those in X-ray absorption, and mostly too long, which missed our mark of 3%. The measured ions have compensating charges nearby, which these lack, and six are in a glass of another composition.", "known_errors": "Cells scatter by a median 0.14 eV, and in 10 trials another seed's first search moved the stablest energy by a mean of 0.15 eV (each about 6% of a typical one), and at worst by 0.65 eV. In cells four times as large, 9 energies at charge +1 moved by a mean of 0.02 eV (about 1%), 16 at +2 by 0.10 eV (2%), and 10 at higher charges by 0.25 eV (5%), and at worst by 0.53 eV. About a tenth of charged sites have a potential that is centred away from the guest, and can be further off. VASP's r²SCAN, at the same structures, differed from 21 energies of solution by a mean of 0.04 eV (1.5%). A search twice as hard found a site over 0.1 eV lower for 16 of 81 charges, and ended that much higher for 3. Real films have rarer and deeper sites, and other defects, than a few small cells do, and their density may differ.", "film_alone": {"atoms_in_a_cell": {"Si": 40, "C": 44, "H": 60}, "density_g_per_cm3": 1.98, "r²SCAN_permittivity_at_Γ_as_a_median_of_three_cells": {"static": 5.76, "optical": 4.25}, "gap_at_Γ_eV": {"r²SCAN": 3.09, "r²SCAN+rVV10": 3.06, "PBEsol": 2.67, "HSE06": 3.7, "DD-PBE0": 4.37}}, "definitions": "An energy of solution is that of moving one atom from its own crystal (bcc Na, relaxed in each semilocal method on a dense mesh), or from the vacuum, to the lowest site found in a cell. Any electrons go to or from the middle of that method's gap. A real contact sets another Fermi level, and each eV higher adds the charge × 1 eV, so a negative energy needn't mean that the metal dissolves. A charge is the whole cell's, and needn't be the guest's oxidation state. Its images are corrected by Kumagai and Oba's scheme. Charges from 0 to +1 were tried. A learned potential relaxed over 100 starts in a cell, in its voids and its bonds, and at each charge r²SCAN relaxed the lowest few and some others. The guest replaces no atom, so a slow reaction with the film could end lower. A charge has values only if r²SCAN leaves no loose electron, hole or spin in the film in at least half of the cells, though the film's own bonds may take up or give a pair of electrons. A level under 0 or over the gap lies in a band. Two of the film's atoms count as bonded up to 0.33 Å over their covalent radii's sum, unless both are Si, Ge, B or P and they share two or more N, O or C neighbours. A bond is listed as broken or made only if their distance also changes by over 0.5 Å, and a metal's contacts with metals, Si or Ge aren't listed.", "stablest_charge_at_mid-gap": {"r²SCAN": "+1", "r²SCAN+rVV10": "+1", "PBEsol": "+1", "HSE06": "+1", "DD-PBE0": "+1"}, "its_mean_energy_of_solution_eV": {"from_its_crystal": {"r²SCAN": 0.05, "r²SCAN+rVV10": -0.06, "PBEsol": 0.08}, "from_the_free_atom": {"r²SCAN": -1.03, "r²SCAN+rVV10": -1.19, "PBEsol": -1.07, "HSE06": -0.92, "DD-PBE0": -0.92}}, "references'_moments_μB": {"the_free_atom": 1.0}, "methods_agree_on": {"the_sign_from_its_crystal": false, "the_sign_from_the_free_atom": true}, "by_charge": {"+1": {"mean_from_its_crystal_eV": {"r²SCAN": 0.05, "r²SCAN+rVV10": -0.06, "PBEsol": 0.08}, "mean_from_the_free_atom_eV": {"r²SCAN": -1.03, "r²SCAN+rVV10": -1.19, "PBEsol": -1.07, "HSE06": -0.92, "DD-PBE0": -0.92}, "r²SCAN_lowest_sites": {"cell 1": {"from_its_crystal_eV": -0.01, "charge_correction_in_that_eV": 0.32, "film's_bonds_changed": "none", "neighbours_Å": "H 2.20, H 2.25, H 2.37, H 2.42, H 2.44, H 2.45, H 2.47, H 2.51", "cell's_moment_μB": 0, "atoms_within_3.6_Å_of_the_guest_xyz": "H 1.42 -0.18 -1.67; H 1.37 0.48 1.72; H 1.55 1.76 -0.31; H -1.97 -1.39 0.08; H -1.04 2.20 0.23; H -0.74 1.30 -1.94; H -0.60 -0.20 2.38; H -2.32 0.93 0.20; C -2.10 1.99 0.06; H 1.10 -2.46 1.40; H 3.09 -0.54 0.33; H -1.24 -1.86 2.33; C -0.19 1.55 -2.85; C -0.75 -1.12 2.97; Si 1.50 0.76 -2.85; H -1.92 -0.30 -2.70; H -2.33 2.29 -0.96; H 0.90 2.88 1.63; Si -2.95 -1.71 -1.03"}, "cell 2": {"from_its_crystal_eV": 0.02, "charge_correction_in_that_eV": 0.3, "film's_bonds_changed": "none", "neighbours_Å": "H 2.16, H 2.26, H 2.30, H 2.30, H 2.36, H 2.41", "cell's_moment_μB": 0, "atoms_within_3.6_Å_of_the_guest_xyz": "H -0.70 -0.19 -2.04; H 0.64 -1.85 1.14; H 1.96 1.05 -0.58; H -2.24 0.33 -0.41; H 1.35 1.22 1.50; H -0.21 2.00 1.33; C -0.99 2.52 0.76; C 1.67 0.50 2.25; Si -2.46 1.39 0.66; Si 1.87 -1.30 1.80; H -0.60 -2.82 -0.47; H -0.57 2.87 -0.18; H 0.99 -2.68 -1.18; Si -0.64 -1.56 -2.65; C -0.07 -2.85 -1.42; H -0.55 -1.24 3.00; H 1.06 0.64 3.14; Si 3.35 0.50 -0.32; C 3.19 -1.24 0.42; C -2.59 0.45 2.27; H -2.30 -2.62 0.04; H 1.49 1.40 -2.85"}, "cell 3": {"from_its_crystal_eV": 0.12, "charge_correction_in_that_eV": 0.31, "film's_bonds_changed": "none", "neighbours_Å": "H 2.14, H 2.22, H 2.24, H 2.35, C 2.73, C 2.90, Si 2.98", "cell's_moment_μB": 0, "atoms_within_3.6_Å_of_the_guest_xyz": "H 0.66 0.71 -1.91; H -1.10 -1.14 -1.56; H -1.86 -0.13 1.24; H 0.25 -0.56 2.26; C 2.43 -1.24 0.20; H 1.43 1.54 1.79; C -0.24 -2.87 0.38; H -1.11 -2.56 0.95; Si 1.33 -2.35 1.26; Si -0.61 -2.57 -1.41; C 0.88 -1.33 2.77; Si 3.23 0.48 0.30; C 2.46 1.18 1.86; H -3.02 0.90 -1.07; Si 1.73 1.68 -2.35; H -0.06 3.10 -1.75; Si -3.26 0.43 1.38; Si 2.48 -2.15 -1.41"}}}}, "charges_with_no_value": {"0": "In r²SCAN an electron lies in the film, away from the guest, in most or all of the cells."}, "run_times": ["the guest's starting places, by geometry alone, 3 runs: 12 s each on 4 vCPUs (AMD EPYC).", "relaxations with a learned potential, and not DFT, 12 runs (145 atoms): 6 to 30 s each on one shared H100.", "relaxations at each charge, in r²SCAN at the searches' cutoff, in our DFT code, 3 runs (145 atoms): 463 to 562 s each on 8 vCPUs (AMD EPYC).", "single points in r²SCAN, then r²SCAN+rVV10, then PBEsol, with the search for lower states, in our DFT code, 6 runs (144 to 145 atoms): 31 to 93 s each on 8 vCPUs (AMD EPYC).", "single points in HSE06, then DD-PBE0, with the search for lower states, in our DFT code, 6 runs (144 to 145 atoms): 13 to 22 s each on one H200.", "relaxations of the film with the guest taken out, in r²SCAN at the searches' cutoff, in our DFT code, 3 runs (144 atoms): 55 to 67 s each on 4 vCPUs (AMD EPYC).", "the free atom in r²SCAN, in our DFT code (1 atoms): 24 s on 8 vCPUs (AMD EPYC).", "the free atom in r²SCAN+rVV10, in our DFT code (1 atoms): 30 s on 8 vCPUs (AMD EPYC).", "the free atom in PBEsol, in our DFT code (1 atoms): 10 s on 8 vCPUs (AMD EPYC).", "the free atom in HSE06, in our DFT code (1 atoms): 23 s on 8 vCPUs (AMD EPYC).", "the free atom in DD-PBE0, in our DFT code (1 atoms): 26 s on 8 vCPUs (AMD EPYC).", "the guest's own crystal, relaxed in r²SCAN, in our DFT code (1 atoms): 10 s on 8 vCPUs (AMD EPYC).", "the guest's own crystal, relaxed in r²SCAN+rVV10, in our DFT code (1 atoms): 10 s on 8 vCPUs (AMD EPYC).", "the guest's own crystal, relaxed in PBEsol, in our DFT code (1 atoms): 8 s on 8 vCPUs (AMD EPYC)."]}